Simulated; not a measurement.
{"formula": "Tl2AcNpSe4", "space_group": "P2/m", "property": "magnetic ground state among collinear orders", "method": {"name": "r²SCAN+rVV10", "program": "dft", "known_error": "On compounds of Ce, Yb and the actinides in our tests, it told rightly whether a magnet has a net moment or is an antiferromagnet in 29 of 41, and gave moments to 30 of 43 that have no magnetic order."}, "notes": ["The moments are spins alone, and a site's is that within a sphere whose radius is about 0.4 of its atom's shortest bond.", "A label such as Se2 counts that element's sites, in the structure's order.", "The values with spin–orbit coupling rest on a further run, with no atom moved and the spins started along c. All the others leave it out. A small change in an actinide's spin doesn't show that the coupling matters little.", "A partly filled 5f shell has several states in r²SCAN, and a calculation can end in one that is up to 0.1 eV per atom above the lowest, with another gap and another ranking of the magnetic orders.", "The moments on neptunium are the spins alone, without the orbital moment, which opposes the spin and is usually as large or larger. The real moments on neptunium, and their order, may be quite different, or they may vanish.", "r²SCAN puts the filled 5f levels of neptunium too high and the empty ones too low, so the real gap may be much wider than r²SCAN's.", "With spin–orbit coupling a gap in r²SCAN+rVV10 is usually too narrow, so it needn't be nearer the real one than the gap without."], "caution": "Some of these results are doubtful; see the notes after them.", "structure": {"cell": {"a": 7.641, "b": 4.406, "c": 8.014, "beta": 108.48}, "sites": [["Tl", "1a", 0, 0, 0], ["Tl", "1e", 0.5, 0.5, 0], ["Ac", "1f", 0, 0.5, 0.5], ["Np", "1g", 0.5, 0, 0.5], ["Se", "2m", 0.2522, 0, 0.7186], ["Se", "2n", 0.2744, 0.5, 0.2877]], "relaxed_in": "r²SCAN+rVV10", "starting_structure": "a calculated one from the Alexandria database"}, "values": {"magnetic_order": "antiferromagnetic", "kind_of_order_is_decided_in_this_method": true, "net_moment_μB_per_formula_unit": 0.0, "site_moments_μB": {"Np": [3.73, -3.73], "Se2": [0.03, -0.03]}, "with_spin_orbit": {"sizes_of_spin_moments_μB": {"Np": 3.59}}, "without_it_on_the_same_k_points": {"sizes_of_spin_moments_μB": {"Np": 3.73}}, "list_of_orders": [{"order": "the ground state's order (spins opposed in none of the Np–Np pairs at 4.41 Å, all at 7.64 Å and all at 8.02 Å)", "energy_meV_per_magnetic_atom": -0.9}, {"order": "spins opposed in none of the Np–Np pairs at 4.41 Å, all at 7.64 Å and none at 8.02 Å", "energy_meV_per_magnetic_atom": -0.8}, {"order": "spins opposed in none of the Np–Np pairs at 4.41 Å, none at 7.64 Å and all at 8.02 Å", "energy_meV_per_magnetic_atom": 0.0}, {"order": "parallel spins", "energy_meV_per_magnetic_atom": 0}, {"order": "spins opposed in all of the Np–Np pairs at 4.41 Å, none at 7.64 Å and all at 8.02 Å", "energy_meV_per_magnetic_atom": 1.5}]}, "ground_state": {"method": "r²SCAN+rVV10", "program": "dft", "energy_above_hull_meV_per_atom": 25}, "notes_on_the_results": {"notes": ["By their coarse meshes of k-points, the list's energies can be several meV off.", "Spins are parallel out to 4.41 Å, and opposed in all of the Np–Np pairs at 7.64 Å and in all at 8.01 Å. The spins form alternating (1 0 −1) layers, 6.3 Å apart.", "This is the lowest state found from nine collinear starts. The list's distances and energies, per Np, are from rougher runs with fewer k-points, on the structure relaxed from parallel spins. With the two compared states relaxed and with the full k-points, this state lies 0.7 meV per Np below parallel spins. The list leaves out further states, from +1.5 up."]}}